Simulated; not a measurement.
{"formula": "Cs2OsH7", "space_group": "C2/c", "property": "refractive index and optical absorption", "method": {"name": "r²SCAN by independent particles, moved to HSE06's gap, without excitons, local fields, phonons or spin–orbit coupling", "program": "dft", "known_error": "We have no test on magnets, and in our tests on 54 other crystals with direct gaps over 1.2 eV, it missed the refractive index measured below the gap by 3% on average."}, "notes": ["In a magnet one shift for all transitions is crude, and those within an ion's own shell, which colour many such crystals, are missing. If p, d or f levels of Os form a band edge, spin–orbit coupling mixes them, which can brighten a weak or forbidden transition, though not one that parity forbids, and can shrink the spread between polarisations.", "Spin–orbit coupling, which is left out, may change the gap and this spectrum.", "The onsets share the error of HSE06's gap. We have no test on such magnets, and in our tests on 44 magnetic insulators of 3d metals HSE06 missed the measured gap by 0.7 eV on average.", "The remaining notes are on the crystal's structure and ground state.", "r²SCAN can choose the wrong magnetic order, or give one to a crystal that really has none."], "caution": "The crystal's structure or ground state is in some doubt; see the notes after the results.", "structure": {"cell": {"a": 14.153, "b": 5.653, "c": 11.006, "beta": 127.94}, "sites": [["Cs", "8f", 0.159, 0.0208, 0.0662], ["Os", "4e", 0, 0.5261, 0.25], ["H", "4e", 0, 0.2342, 0.25], ["H", "8f", 0.0682, 0.4272, 0.18], ["H", "8f", 0.0718, 0.2387, 0.745], ["H", "8f", 0.1228, 0.4401, 0.4202]], "relaxed_in": "r²SCAN", "starting_structure": "a calculated one from the Alexandria database"}, "values": {"refractive_index_at_long_wavelengths": 1.77, "electronic_permittivity": 3.13, "refractive_index_at_589_nm": 1.87, "refractive_index_at_589_nm_by_polarisation": {"at 12° from b": 1.81, "at 33° from a": 1.83, "at 7° from c": 1.98}, "birefringence_at_long_wavelengths": 0.025, "birefringence_at_589_nm": 0.165, "abbe_number": null, "onset_of_direct_absorption_at_1_per_μm_eV": 2.28, "onset_above_band_gap_eV": 0.08, "onset_of_direct_absorption_at_10_per_μm_eV": 2.33, "direct_absorption_at_589_nm_per_μm": 0, "efficiency_of_an_ideal_solar_cell_0.5_μm_thick_by_direct_absorption_percent": 9.1}, "ground_state": {"method": "r²SCAN", "program": "dft", "energy_above_hull_meV_per_atom": 53, "magnetic_order": "antiferromagnetic"}, "notes_on_the_results": {"notes": ["Every transition is moved up by 1.06 eV, which makes the least direct gap 2.28 eV, as in HSE06. The band gap in HSE06 is 2.20 eV, and without phonons nothing is absorbed between the two.", "The transition across r²SCAN's least direct gap is weak: its Kane energy 2|p|²/m is 0.04 eV, as a mean over polarisations. Several states lie at each end, and the Kane energy is summed over those at one end. No transition at that point up to 3.0 eV higher has a mean Kane energy of 1 eV. But absorption is strong just above that gap, so the transition across the least direct gap doesn't describe the edge.", "Some polarisation reaches 1 per μm at 2.28 eV, and at 2.57 eV all of them do, a spread of 0.29 eV. The first polarisation lies at 10° from c and the last nearly perpendicular to the bc plane, 76° apart. In between, the strongest absorption falls back to 0.67 per μm, at 2.50 eV.", "Up to 9 eV, the mean ε₂, smoothed by 0.1 eV, has 5 peaks, of which the lowest in energy and the most prominent are 0.67 at 2.4 eV, 2.5 at 6.5 eV, 4.2 at 7.8 eV and 3.6 at 8.5 eV.", "The mean index rises by 0.1377 from 656 to 486 nm, for an Abbe number of 6.4, which doesn't count, since the crystal absorbs at or near those wavelengths.", "Sunlight (AM1.5G) offers 10.6 mA/cm² above the band gap of 2.20 eV, of which a film 500 nm thick on a mirror, with no reflection at its front, absorbs 5.2 by direct transitions. With only the radiative loss of a perfect absorber with that gap, a film's efficiency would be 9.1%.", "The remaining notes are on the crystal's structure and ground state.", "Where a spin is spread over several atoms, as here, the gap in r²SCAN was typically about half of HSE06's in our tests."]}, "run_times": {"this_property": ["HSE06 single point with band energies (40 atoms, 12 k-points, bands at 8 k-points, spin-polarised): 82 s on 32 vCPUs (Intel Xeon).", "r²SCAN single point with independent-particle optics (40 atoms, 72 k-points, 240 bands, k·p interpolation between the k-points, spin-polarised): 4.9 min on 16 vCPUs (Intel Xeon).", "r²SCAN single point with independent-particle optics (40 atoms, 72 k-points, 1 k-point for the optics, 74 empty bands, spin-polarised): 2.1 min on 16 vCPUs (Intel Xeon).", "Together these used 2.6 vCPU-hours."]}}